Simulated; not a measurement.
{"guest": "Mo", "face": "PtSi(011)", "about": "Mo in place of Pt, from the face inwards. That bears on whether it gathers at the face of a growing film of PtSi, or is buried in it. The face was cut from the crystal with a = 5.66, b = 3.63, c = 5.97 Å, with Si outermost.", "method": "Plane-wave PAW DFT in VASP 6.6.1, with its usual datasets at 450 eV. rev-vdW-DF2 made the structures, from the proposals of the learned potential PET-MAD. RPBE, BEEF-vdW and r²SCAN+rVV10 are single points on those, with all lengths scaled to each one's own lattice. The face is an ideal one, in a small cell with no other defect, and energies are electronic unless they say otherwise. The slab is Pt32Si32, 11.3 Å thick with its lowest 20 atoms held, in a cell of 0.79 nm² by 24.9 Å. Its k-mesh is 3×3 for structures and 4×4 shifted for energies, which are extrapolated from a Gaussian smearing of 0.2 eV, and have a dipole correction. The slab's runs have no spin, and each state was tested for a magnet from one start in rev-vdW-DF2. As the clean slab relaxed, an atom moved by 0.34 Å from the ideal cut. Against rev-vdW-DF2's, lengths are +0.7% in RPBE, +0.5% in BEEF-vdW, -0.5% in r²SCAN+rVV10. The guest is counted from solid Mo, and the atom that it replaces from solid Pt, which needn't be in equilibrium with this compound.", "search": "One Pt atom was replaced in each of 2 of its planes. At each site, PET-MAD relaxed 32 starts up to 1.5 Å off the site, and DFT the lowest one or two that stayed within 2.4 Å of it and left the other atoms on theirs. Any structure in which whole planes of the film had slid was set aside, even if lower, since these values are for the unfaulted film. The guest may be lower between the atoms, on top of the face, or where a neighbour has filled the site, none of which is sought here, and nor is any barrier.", "known_errors": ["Our check against measurements, mostly quoted ones, had only lone atoms in pure metals, with no halogen and only two on a lattice site. It added the interstitials' zero-point energies. For the deepest H's energy against the enthalpy of solution in the bulk, in 14 cases (H), rev-vdW-DF2 was off by a mean 0.11 eV (24% of their mean size), and by 21% in the changes between them, which met our mark. The first figure is 42% in RPBE, 52% in BEEF-vdW and 23% in r²SCAN+rVV10. For the face's state against the deepest, beside the enthalpy of segregation, in 15 cases (C, S, Si and H), rev-vdW-DF2 was off by a mean 0.29 eV (23% of their mean size), and by 56% in the changes between them, which missed our mark. The first figure is 25% in RPBE, 25% in BEEF-vdW and 30% in r²SCAN+rVV10. Those on a lattice site were off by 0.70 eV (50%) and 0.75 eV (79%), against measurements that we had marked beforehand as weak.", "In random samples, the differences between a case's states and tops moved by a mean 0.01 eV (1% of their mean size) and at most 0.10 eV, in 174 cases, with two more k-points each way in rev-vdW-DF2. Lone atoms' formation energies then moved by a mean 0.01 eV (1% of their mean size) and at most 0.14 eV, in 171 cases. The Bader charges' grid wasn't tested.", "Our DFT code, a second code with its own datasets, differed on the energies between states and tops by a mean 0.02 eV (1% of their mean size) and at most 0.14 eV, in 122 cases, and in r²SCAN+rVV10 by a mean 0.02 eV (1% of their mean size) and at most 0.15 eV, in 122 cases. It didn't repeat the formation energies.", "On lattice sites, a larger slab moved those differences in rev-vdW-DF2 by a mean 0.11 eV (13% of their mean size) and at most 0.53 eV, in 18 cases, and the formation energies by a mean 0.09 eV (5% of their mean size) and at most 0.59 eV, in 20 cases.", "Between the atoms, a larger slab moved those differences in rev-vdW-DF2 by a mean 0.08 eV (4% of their mean size) and at most 0.37 eV, in 9 cases, and the formation energies by a mean 0.05 eV (4% of their mean size) and at most 0.20 eV, in 9 cases.", "With three times the starts, on the same potential, 1 of 119 states and 1 of 15 tops were new or over 0.05 eV lower."], "sites": [{"site_under_the_outermost_atoms_Å": 1.0, "the_guest_lies": "in the site", "formation_energy_eV": {"rev-vdW-DF2": 1.42, "RPBE": 1.42, "BEEF-vdW": 1.35, "r²SCAN+rVV10": 1.44, "range": "0.09 eV, 6% of their mean size", "signs": "agree"}, "energy_over_that_at_4.0_Å_eV": {"rev-vdW-DF2": 0.54, "RPBE": 0.53, "BEEF-vdW": 0.56, "r²SCAN+rVV10": 0.5, "range": "0.06 eV, 11% of their mean size", "signs": "agree"}, "in_rev-vdW-DF2": {"move_off_the_site_Å": 0.27, "height_over_the_clean_face's_outermost_atoms_Å": -0.71, "nearest_neighbours_Å": {"Si": [2.42, 2.42, 2.45, 2.5, 2.56], "Pt": [2.93, 2.93]}, "bader_charge_e": 0.22, "largest_move_of_a_film_atom_Å": 0.17, "it_and_its_neighbours_Å": "Mo 0.00 0.00 -0.71; Si 1.00 -2.12 -0.10; Si -2.29 -0.53 -0.12; Si -0.36 -1.03 -2.89; Si 2.16 -0.59 -1.82; Si 0.03 2.26 -1.92; Pt -2.28 1.75 -1.26; Pt -1.30 -2.59 -1.11"}}, {"site_under_the_outermost_atoms_Å": 4.0, "the_guest_lies": "in the site", "formation_energy_eV": {"rev-vdW-DF2": 0.87, "RPBE": 0.89, "BEEF-vdW": 0.79, "r²SCAN+rVV10": 0.94, "range": "0.15 eV, 17% of their mean size", "signs": "agree"}, "in_rev-vdW-DF2": {"move_off_the_site_Å": 0.19, "height_over_the_clean_face's_outermost_atoms_Å": -3.84, "nearest_neighbours_Å": {"Si": [2.43, 2.46, 2.48, 2.49, 2.55, 2.62], "Pt": [2.9, 2.93]}, "bader_charge_e": 0.25, "largest_move_of_a_film_atom_Å": 0.18, "it_and_its_neighbours_Å": "Mo 0.00 0.00 -3.84; Si 0.02 2.31 -3.08; Si 2.33 -0.46 -3.19; Si 0.97 0.57 -6.05; Si 0.98 -1.95 -5.03; Si -2.19 -0.47 -5.06; Si -0.89 -1.55 -1.92; Pt -1.30 -2.57 -4.20; Pt -2.25 1.84 -4.14"}}], "run_times": ["rev-vdW-DF2 single points on a crystal at several volumes in VASP, 3 runs (1 to 8 atoms): 353 to 790 s each on 16 vCPUs (AMD EPYC, Intel Xeon).", "RPBE single points on a crystal at several volumes in VASP, 3 runs (1 to 8 atoms): 21 to 208 s each on 16 vCPUs (AMD EPYC).", "BEEF-vdW single points on a crystal at several volumes in VASP, 3 runs (1 to 8 atoms): 420 to 862 s each on 16 vCPUs (AMD EPYC).", "r²SCAN+rVV10 single points on a crystal at several volumes in VASP, 3 runs (1 to 8 atoms): 94 to 845 s each on 16 vCPUs (AMD EPYC).", "a search with the learned potential PET-MAD, 3 runs (64 atoms): 47 to 73 s each on 16 vCPUs (AMD EPYC, Intel Xeon).", "rev-vdW-DF2 relaxation of a slab in VASP, with the learned potential PET-MAD choosing the steps, 4 runs (64 atoms): 741 to 879 s each on 16 vCPUs (AMD EPYC).", "rev-vdW-DF2 single point on a slab in VASP, with Bader's charges by critic2, 3 runs (64 atoms): 338 to 470 s each on 16 vCPUs (AMD EPYC).", "RPBE, BEEF-vdW and r²SCAN+rVV10 single points on a slab in VASP, 3 runs (64 atoms): 1,931 to 2,834 s each on 16 vCPUs (AMD EPYC, Intel Xeon).", "rev-vdW-DF2 test for spin in VASP, 3 runs (64 atoms): 1,245 to 5,879 s each on 16 vCPUs (AMD EPYC, Intel Xeon)."]}